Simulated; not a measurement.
{"formula": "Ti5Bi2As2", "space_group": "Cmce", "property": "Bader charges", "method": {"name": "r²SCAN, with Bader's analysis of the density", "program": "our DFT code", "known_error": "In our tests on over 100 crystals, our DFT code's and VASP's mean charges of an element differed by 0.01 e in the median, and by about 0.3 e at most, in perchlorates, where our DFT code's match a calculation with all the electrons."}, "notes": ["Sites are numbered by element in the order of the structure's list, and are given only where an element's atoms differ by 0.05 e or more.", "A Bader charge is not an oxidation state: in a salt it's usually smaller, and in an alloy it also counts how the atoms share the space.", "Our own script averages the atoms' charges, and gives any maximum of the density on a bond between two like atoms of a non-metal or metalloid to those atoms.", "Electrons between the atoms, as in an electride, count as an atom's unless the density has a maximum there.", "The values leave out spin–orbit coupling."], "caution": "The crystal's structure or ground state is in some doubt; see the notes after the results.", "structure": {"cell": {"a": 13.85, "b": 7.057, "c": 7.029}, "sites": [["Ti", "4a", 0, 0, 0], ["Ti", "16g", 0.1142, 0.145, 0.3447], ["Bi", "8d", 0.2063, 0, 0], ["As", "8f", 0, 0.1489, 0.643]], "relaxed_in": "r²SCAN", "starting_structure": "a calculated one from the Alexandria database"}, "values": {"mean_charges_e": {"Ti": 1.19, "Bi": -1.26, "As": -1.72}, "charges_of_unlike_sites_e": {"Ti1": 1.12, "Ti2": 1.21}, "mean_basin_volumes_Å3": {"Ti": 11.9, "Bi": 33.4, "As": 22.7}}, "ground_state": {"method": "r²SCAN", "program": "our DFT code", "energy_above_hull_meV_per_atom": 78, "magnetic_order": "antiferromagnetic", "kind_of_order_is_decided_in_this_method": false}, "notes_on_the_results": {"notes": ["The remaining notes are on the crystal's structure and ground state.", "The magnetic order is undecided, since the lowest states are too close to rank with confidence. Only some starts reach its moments, and DFT often gives such a metal moments that the real one lacks, so this one's may not be real."]}, "run_times": {"this_property": ["Our DFT code, r²SCAN single point with Bader charges (18 atoms, 256 k-points, spin-polarised): 3.8 min on 16 vCPUs (Intel Xeon)."]}}